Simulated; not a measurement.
{"formula": "Pd4AgZn15", "space_group": "P4/mmm", "property": "Bader charges", "method": {"name": "r²SCAN, with Bader's analysis of the density", "program": "our DFT code", "known_error": "In our tests on over 100 crystals, our DFT code's and VASP's mean charges of an element differed by 0.01 e in the median, and by about 0.3 e at most, in perchlorates, where our DFT code's match a calculation with all the electrons."}, "notes": ["Sites are numbered by element in the order of the structure's list, and are given only where an element's atoms differ by 0.05 e or more.", "A Bader charge is not an oxidation state: in a salt it's usually smaller, and in an alloy it also counts how the atoms share the space.", "Our own script averages the atoms' charges, and gives any maximum of the density on a bond between two like atoms of a non-metal or metalloid to those atoms.", "Electrons between the atoms, as in an electride, count as an atom's unless the density has a maximum there."], "structure": {"cell": {"a": 3.846, "c": 18.982}, "sites": [["Pd", "2g", 0, 0, 0.2028], ["Pd", "2g", 0, 0, 0.4002], ["Ag", "1a", 0, 0, 0], ["Zn", "1c", 0.5, 0.5, 0], ["Zn", "2e", 0, 0.5, 0.5], ["Zn", "2h", 0.5, 0.5, 0.203], ["Zn", "2h", 0.5, 0.5, 0.4015], ["Zn", "4i", 0, 0.5, 0.1041], ["Zn", "4i", 0, 0.5, 0.302]], "relaxed_in": "r²SCAN", "starting_structure": "a calculated one from the Alexandria database"}, "values": {"mean_charges_e": {"Pd": -0.65, "Ag": -0.38, "Zn": 0.2}, "charges_of_unlike_sites_e": {"Zn1": 0.1, "Zn2": 0.22, "Zn3": 0.22, "Zn4": 0.2, "Zn5": 0.17, "Zn6": 0.22}, "mean_basin_volumes_Å3": {"Pd": 17.6, "Ag": 17.5, "Zn": 12.9}}, "ground_state": {"method": "r²SCAN", "program": "our DFT code", "energy_above_hull_meV_per_atom": 29, "magnetic_order": "none"}, "run_times": {"this_property": ["Our DFT code, r²SCAN single point with Bader charges (20 atoms, 864 k-points): 35 s on 16 vCPUs (Intel Xeon)."]}}